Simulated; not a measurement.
{"formula": "Ag2Sn", "space_group": "I4/mmm", "property": "relaxed structure and formation energy", "method": {"name": "r²SCAN", "program": "dft", "known_error": "On alloys and other crystals with few anions or none in our tests, it missed measured formation enthalpies by 0.05 eV per atom and volumes by 1.5% on average. Its competing phases and elements may have used any of our builds. Put on one zero, their energies agreed within 0.13 meV per atom in nine of ten, but about one magnetic run in fifty ended in another state."}, "notes": ["A learned potential took the relaxation's first steps, and DFT finished it. No distortion of lower symmetry was looked for, except any that an order of spins or orbitals brings, so the crystal may be unstable against one.", "The values with spin–orbit coupling rest on a further run, with no atom moved. All the others leave it out.", "The hull is built from a list of measured and predicted phases of these elements, in the same method. Most of those were relaxed by a learned potential and then loosely by DFT, which in a few left the potential's cell as it was.", "In our tests the cohesive energies of 22 transition metals missed by 0.4 eV per atom on average, and a compound carries its elements' errors in proportion.", "The states at the Fermi level are averaged over about 0.1 eV.", "The formation energy is relative to fcc Ag and grey Sn.", "r²SCAN puts grey tin, the reference for Sn, about 0.1 eV per atom too far below white tin, the metal (against the real difference in Mehl et al., arXiv:2010.07168). So a metal's formation energy can be about 0.1 eV too high for each Sn atom, as our fit to measured intermetallics also finds, with a wide scatter. That changes its energy above the hull only where elemental Sn is a competing phase."], "caution": "Some of these results are doubtful; see the notes after them.", "structure": {"cell": {"a": 3.693, "c": 8.771}, "sites": [["Ag", "4e", 0, 0, 0.3297], ["Sn", "2a", 0, 0, 0]], "relaxed_in": "r²SCAN", "before_relaxation": {"source": "a calculated one from the Alexandria database", "space_group": "I4/mmm", "cell": {"a": 3.725, "c": 8.856}, "sites": [["Ag", "4e", 0, 0, 0.3307], ["Sn", "2a", 0, 0, 0]]}}, "values": {"formation_energy_eV_per_atom": 0.083, "energy_above_hull_meV_per_atom": 83, "cohesive_energy_eV_per_atom": 2.92, "band_gap_eV": 0.0, "states_at_fermi_level_per_eV_per_atom": 0.31, "unenhanced_sommerfeld_coefficient_mJ_per_K2_per_mol_of_atoms": 0.74, "density_g_per_cm3": 9.29, "volume_Å3_per_atom": 19.93, "magnetic_order": "none", "formation_energy_with_spin_orbit_eV_per_atom": 0.085, "band_gap_with_spin_orbit_eV": 0.0, "states_at_fermi_level_with_spin_orbit_per_eV_per_atom": 0.31, "dimensions_of_bonding": 3, "is_polar": false, "nearest_neighbours_Å": {"Ag–Sn": 2.89}, "neighbours": {"Ag": "5 Sn (1 at 2.89 and 4 at 3.01 Å) and 5 Ag (4 at 2.96 and 1 at 2.99 Å)", "Sn": "10 Ag (2 at 2.89 and 8 at 3.01 Å)"}, "shortest_distances_of_other_pairs_Å": {"Sn–Sn": 3.69}, "lowest_mixture_of_other_formulas": [{"formula": "Ag", "share_of_atoms": 0.667}, {"formula": "Sn", "share_of_atoms": 0.333}], "energy_above_that_mixture_meV_per_atom": 83}, "notes_on_the_results": {"notes": ["In a separate calculation of its elastic constants at 0 K, a strain lowered the structure's energy, so it came out mechanically unstable. These values are for it undistorted.", "Another structure of this formula, one from OQMD in space group Pnma, lies 2 meV per atom above the crystal, which counts as a tie, and has nearly the same volume.", "No lower state came from starting with parallel spins."]}, "run_times": {"relaxation_and_ground_state": ["The learned potential PET-MAD, first guess at the structure, which DFT may not use (3 atoms): 12 s on 4 vCPUs (Intel Xeon).", "r²SCAN single point, 4 runs (3 atoms): from 5 s (147 k-points, spin-polarised) to 6 s (512 k-points, spin-polarised, light settings) on 4 vCPUs, summing to 22 s.", "r²SCAN relaxation (3 atoms, 600 k-points, 4 steps): 9 s on 4 vCPUs (Intel Xeon 6975P-C).", "r²SCAN relaxation (3 atoms, 3,888 k-points, 5 steps): 12 s on 16 vCPUs (AMD EPYC).", "r²SCAN single point with band energies (3 atoms, 864 k-points, bands at 336 k-points): 5 s on 4 vCPUs (AMD EPYC 9R45).", "r²SCAN single point with density of states (3 atoms, 3,087 k-points): 10 s on 4 vCPUs (Intel Xeon Platinum 8488C).", "r²SCAN+SOC single point with density of states (3 atoms, 3,087 k-points): 18 s on 4 vCPUs (AMD EPYC 9R45).", "Together these used 8.3 vCPU-minutes."]}}